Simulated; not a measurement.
{"formula": "ThRu4Sb12", "space_group": "Im-3", "property": "Mössbauer parameters", "of": {"nucleus": "121Sb"}, "method": {"name": "r²SCAN", "program": "dft", "known_error": "In our tests its isomer shifts missed 16 measured ones by 0.5 mm/s on average, and its quadrupole couplings missed 83 measured ones of various elements, three of them Sb's, by 10% in the median."}, "notes": ["The parameters are for atoms at rest. Velocities are for the γ ray of 37.13 keV. The coupling is eQVzz, for the ground level's tabulated quadrupole moment Q of −543 mb (Stone, IAEA, INDC(NDS)-0833, 2021).", "The isomer shift is against InSb, from the density at the nucleus by a straight line that is fitted to the measured shifts of 16 sites. In our tests that line put InSb itself at +0.47 mm/s, and not at zero. How well it ranks similar crystals hasn't been tested.", "Spin–orbit coupling is left out, which can move the gradients at and beside Th and Sb. In our tests it moved some heavy elements' by next to nothing, and Bi's in Bi₂Se₃ by over half."], "caution": "The crystal's structure or ground state is in some doubt; see the notes after the results.", "values": {"sites": {"Sb": {"isomer_shift_mm_per_s": -0.19, "quadrupole_coupling_mm_per_s": 8.72, "Vzz_1e21_V_per_m2": -19.9, "asymmetry": 0.32, "Vzz_axis": "along ⟨100⟩"}}}, "structure": {"cell": {"a": 9.317}, "sites": [["Th", "2a", 0, 0, 0], ["Ru", "8c", 0.25, 0.25, 0.25], ["Sb", "24g", 0, 0.1573, 0.339]], "relaxed_in": "r²SCAN", "starting_structure": "a calculated one from the Alexandria database"}, "ground_state": {"method": "r²SCAN", "program": "dft", "energy_above_hull_meV_per_atom": 0, "magnetic_order": "none"}, "notes_on_the_results": {"notes": ["By Löwdin's projections, Sb's valence shell holds 1.64 s and 3.26 p electrons, of which the p orbital along the axis of Vzz holds 1.18 electrons, and the two across it 1.04 each on average. These counts move charge from anions to cations, so they compare only between sites with like neighbours, and to about 0.03 electron. In our tests an imbalance of under 0.2 electron followed the gradient poorly. In a few test crystals an s electron was worth about −19 mm/s of shift, and a p electron +1.", "The remaining notes are on the crystal's structure and ground state.", "In r²SCAN, a gap as narrow as this crystal's is often half the real one, or less."]}, "run_times": {"this_property": ["r²SCAN single point with electric field gradients (17 atoms, 5×5×5 k-mesh): 31 s on 4 vCPUs (Intel Xeon).", "r²SCAN single point (17 atoms, 5×5×5 k-mesh): 50 s on 4 vCPUs (Intel Xeon).", "Together these used 5.4 vCPU-minutes."]}}